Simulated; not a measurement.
{"material": "amorphous In₅₅Sn₄₅ oxide", "family": "amorphous oxide semiconductors", "design": {"base": "Sn", "second": "In", "second_percent": 55, "third": null, "third_percent": 0, "fourth": null, "fourth_percent": 0}, "nominal_atomic_percent": {"In": 20.18, "O": 63.3, "Sn": 16.51}, "method": "One cell of this glass, which learned potentials quenched from the melt and DFT then relaxed. One cell's values scatter about the glass's. Springs kept the hot anions from pairing. So fast a quench leaves more disorder than a real glass has, and the composition may really crystallise or unmix. VASP then calculated the cells in r²SCAN+rVV10 at one k-point, without spin. A cell counts as relaxed if no force is over 0.15 eV/Å. A learned potential proposes how the ions follow a strain or a field, and directions in which it slides are pinned. That can leave one cell's modulus a fifth too high. The moduli are Voigt's averages, an upper bound. Neighbours are counted within 1.32 times the cation's usual distance to its three nearest anions, and their means are over the cations. The mean bond length averages each kind of bond's median. The formation energy is from the elements' crystals and molecules, whose runs had their own cutoff and k-meshes, with no correction. The electrons' responses are plain r²SCAN's. The spectrum is of independent electrons on a finer mesh, with the empty bands raised by HSE06's shift. Tauc's line is fitted where α is 30,000 to 200,000 per cm, and no gap is given where it ends well below the cells' lowest transitions. The index is at 633 nm, from ε∞ in a finite field, with that spectrum's dispersion.", "check_against_measurements": {"summary": "Against measurements on dense films and bulk glasses of oxides and oxynitrides, this method's mean error, and its root-mean-square error in a change, were: density 1% low and 5% (45 cases); Young's modulus 18% low and 21% (29 cases); index 1% high and 3% (34 cases); dielectric constant κ 3% low and 37% (76 cases); Tauc gap 13% low and 23% (31 cases, and 1 with no value). Over amorphous materials of all sorts, they were 1% high and 2% for 50 bond lengths, and 1% high and 13% for 53 coordination numbers. No formation energy or thermal conductivity was compared.", "properties": {"density": {"bar": "met", "least_change_taken_as_resolved": "12%"}, "Young's modulus": {"bar": "missed, with an error in a change of 21% (23% among films), against a bar of 11% and 64% for predicting no change", "least_change_taken_as_resolved": "26%"}, "refractive index": {"bar": "missed, with an error in a change of 4.1% among films, against a bar of 3.5% and 19% for predicting no change", "least_change_taken_as_resolved": "7%"}, "dielectric constant κ": {"bar": "missed, with an error in a change of 37% (45% among films), against a bar of 15% and 90% for predicting no change", "least_change_taken_as_resolved": "57%"}, "mean bond length": {"bar": "missed, with an error in a change of 2.7% among films, against a bar of 2% and 22% for predicting no change", "least_change_taken_as_resolved": "4%"}, "mean coordination number": {"bar": "missed, with an error in a change of 13% (15% among films), against a bar of 10% and 69% for predicting no change", "least_change_taken_as_resolved": "17%"}}}, "atoms_in_the_cell": {"In": 20, "O": 64, "Sn": 17}, "density_g_per_cm3": 6.762, "youngs_modulus_gpa": 99.844, "mean_coordination": 5.811, "mean_bond_length_angstrom": 2.119, "formation_energy_ev_per_atom": -1.789, "bulk_modulus_gpa": 117.949, "shear_modulus_gpa": 36.736, "failures": [], "structure_from_the_learned_potential": {"cubic_cell_side_angstrom": 10.964, "positions_angstrom": {"In": [[2.712, 4.006, 4.32], [1.333, 1.195, 4.579], [7.102, 4.566, 8.184], [10.628, 9.372, 3.63], [6.382, 3.354, 4.67], [10.241, 10.404, 10.298], [5.184, 7.097, 10.475], [7.065, 2.048, 1.412], [7.675, 9.547, 1.406], [9.363, 1.637, 3.903], [10.954, 7.43, 0.574], [10.625, 5.323, 3.206], [2.232, 9.424, 8.641], [2.285, 10.172, 0.797], [3.885, 1.328, 6.427], [1.579, 1.833, 9.385], [8.37, 7.537, 8.966], [10.953, 4.901, 9.21], [3.347, 4.569, 8.218], [3.859, 9.218, 5.267]], "O": [[5.259, 2.574, 0.321], [10.242, 3.413, 2.425], [0.793, 0.669, 0.256], [9.246, 3.894, 8.414], [5.657, 9.885, 4.203], [1.182, 5.255, 4.631], [6.496, 7.779, 1.31], [10.605, 2.516, 5.347], [8.386, 0.633, 5.499], [6.859, 2.53, 8.882], [3.615, 9.388, 2.316], [3.71, 10.269, 7.155], [3.625, 4.626, 2.267], [8.654, 0.8, 0.16], [5.067, 2.133, 3.128], [5.998, 0.157, 8.866], [3.601, 7.106, 0.998], [6.589, 8.412, 9.433], [0.948, 8.421, 7.205], [6.932, 5.824, 9.976], [9.387, 8.912, 0.514], [5.118, 8.01, 6.447], [3.865, 2.451, 8.289], [2.183, 8.107, 4.661], [0.227, 10.505, 5.324], [8.991, 8.847, 6.015], [2.37, 2.503, 5.792], [3.293, 0.175, 4.535], [9.551, 9.217, 8.706], [2.894, 6.032, 6.655], [8.037, 6.362, 7.267], [10.813, 5.607, 7.085], [8.127, 3.486, 0.257], [8.693, 10.191, 3.225], [9.455, 6.346, 1.825], [7.789, 3.326, 6.385], [2.197, 3.221, 0.371], [1.485, 3.675, 8.422], [6.266, 0.076, 1.582], [7.569, 7.934, 4.017], [9.212, 5.047, 4.779], [0.981, 8.806, 2.13], [1.99, 2.558, 2.951], [9.061, 0.971, 8.198], [1.114, 9.042, 10.417], [4.547, 4.26, 5.099], [3.138, 0.37, 9.847], [1.35, 6.186, 2.055], [7.685, 2.551, 3.286], [6.758, 10.126, 6.793], [4.004, 5.262, 10.08], [1.209, 6.081, 10.36], [9.527, 6.258, 10.167], [4.422, 7.02, 3.881], [3.419, 0.792, 1.504], [6.719, 5.109, 2.031], [5.263, 5.192, 7.591], [0.033, 0.75, 2.914], [6.637, 5.743, 4.872], [10.727, 2.849, 10.378], [0.712, 0.044, 8.367], [10.5, 7.366, 4.55], [3.987, 8.46, 9.238], [5.809, 1.699, 5.973]], "Sn": [[0.502, 2.289, 1.417], [4.884, 1.495, 9.685], [8.847, 2.291, 9.742], [2.695, 7.639, 2.738], [8.586, 6.854, 5.402], [6.232, 6.728, 3.03], [7.304, 1.176, 7.207], [10.433, 9.924, 7.076], [8.111, 5.453, 0.62], [4.683, 0.094, 2.913], [9.772, 3.949, 6.378], [7.536, 9.854, 4.932], [4.839, 6.11, 5.869], [1.117, 6.808, 5.943], [3.741, 2.732, 1.705], [2.64, 5.356, 0.582], [5.422, 9.316, 8.079]]}}, "structure_relaxed_by_dft": {"cubic_cell_side_angstrom": 10.944, "positions_angstrom": {"In": [[2.707, 4.02, 4.312], [1.337, 1.2, 4.575], [7.096, 4.55, 8.173], [10.614, 9.353, 3.618], [6.377, 3.365, 4.663], [10.226, 10.38, 10.29], [5.173, 7.076, 10.45], [7.039, 2.064, 1.415], [7.658, 9.533, 1.396], [9.342, 1.604, 3.887], [10.93, 7.413, 0.57], [10.605, 5.314, 3.203], [2.219, 9.396, 8.603], [2.292, 10.144, 0.778], [3.875, 1.33, 6.42], [1.577, 1.826, 9.355], [8.366, 7.527, 8.947], [10.933, 4.899, 9.19], [3.339, 4.555, 8.195], [3.847, 9.204, 5.26]], "O": [[5.247, 2.591, 0.316], [10.221, 3.409, 2.411], [0.796, 0.662, 0.256], [9.242, 3.875, 8.397], [5.647, 9.871, 4.195], [1.166, 5.246, 4.647], [6.477, 7.761, 1.305], [10.586, 2.483, 5.345], [8.392, 0.614, 5.499], [6.868, 2.501, 8.865], [3.619, 9.371, 2.307], [3.701, 10.251, 7.147], [3.638, 4.637, 2.263], [8.646, 0.784, 0.154], [5.064, 2.133, 3.126], [5.988, 0.131, 8.895], [3.591, 7.104, 0.988], [6.583, 8.394, 9.427], [0.91, 8.43, 7.185], [6.911, 5.798, 9.967], [9.369, 8.886, 0.518], [5.134, 8.004, 6.431], [3.857, 2.439, 8.295], [2.166, 8.101, 4.652], [0.223, 10.494, 5.31], [8.958, 8.825, 6.022], [2.366, 2.517, 5.787], [3.284, 0.181, 4.519], [9.527, 9.214, 8.696], [2.89, 6.053, 6.656], [8.012, 6.353, 7.257], [10.782, 5.613, 7.073], [8.116, 3.47, 0.253], [8.673, 10.181, 3.218], [9.426, 6.333, 1.828], [7.785, 3.309, 6.368], [2.193, 3.219, 0.362], [1.471, 3.664, 8.389], [6.253, 0.083, 1.569], [7.555, 7.916, 4.005], [9.187, 5.026, 4.767], [0.986, 8.787, 2.114], [1.989, 2.561, 2.943], [9.075, 0.958, 8.153], [1.104, 9.017, 10.383], [4.537, 4.253, 5.102], [3.126, 0.343, 9.831], [1.345, 6.16, 2.057], [7.674, 2.541, 3.287], [6.731, 10.13, 6.782], [3.999, 5.248, 10.059], [1.213, 6.076, 10.332], [9.515, 6.241, 10.147], [4.403, 7.007, 3.878], [3.419, 0.796, 1.488], [6.709, 5.079, 2.04], [5.257, 5.179, 7.585], [0.044, 0.74, 2.897], [6.626, 5.73, 4.869], [10.712, 2.847, 10.366], [0.726, 0.064, 8.332], [10.472, 7.353, 4.536], [3.969, 8.421, 9.208], [5.795, 1.714, 5.963]], "Sn": [[0.509, 2.281, 1.417], [4.861, 1.466, 9.692], [8.845, 2.275, 9.719], [2.685, 7.628, 2.732], [8.575, 6.838, 5.395], [6.213, 6.709, 3.022], [7.301, 1.19, 7.181], [10.372, 9.97, 7.065], [8.094, 5.432, 0.621], [4.676, 0.095, 2.902], [9.768, 3.934, 6.363], [7.517, 9.824, 4.929], [4.834, 6.106, 5.87], [1.106, 6.815, 5.943], [3.736, 2.739, 1.709], [2.637, 5.35, 0.578], [5.414, 9.294, 8.073]]}}, "run_times": ["melt and quench on the learned potential PET-MAD-S 1.6, 6 runs (98 to 101 atoms): 7,139 to 14,833 s each on 4 vCPUs (Intel Xeon).", "r²SCAN+rVV10 relaxation in VASP, 6 runs (98 to 101 atoms): 444 to 2,503 s each on 16 vCPUs (AMD EPYC, Intel Xeon).", "r²SCAN response to a field in VASP, 4 runs (98 to 101 atoms): 1,513 to 1,940 s each on 16 vCPUs (AMD EPYC, Intel Xeon).", "r²SCAN+rVV10 force constants in VASP, 4 runs (98 to 101 atoms): 874 to 1,874 s each on 16 vCPUs (AMD EPYC, Intel Xeon).", "r²SCAN+rVV10 elastic constants in VASP, 6 runs (98 to 101 atoms): 1,418 to 2,085 s each on 16 vCPUs (AMD EPYC, Intel Xeon).", "HSE06 levels in VASP, 4 runs (98 to 101 atoms): 258 to 324 s each on 16 vCPUs (AMD EPYC, Intel Xeon).", "r²SCAN optical spectrum in VASP, 4 runs (98 to 101 atoms): 1,224 to 2,205 s each on 16 vCPUs (AMD EPYC, Intel Xeon)."]}